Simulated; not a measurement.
{"formula": "CuCr4RhSe8", "space_group": "F-43m", "property": "electric field gradients and quadrupole couplings", "method": {"name": "r²SCAN", "program": "dft", "known_error": "In our tests on 74 crystals, none a known magnet or with a U, 83 quadrupole couplings lay typically 10% from the measured ones, but small ones can be far off, and in four salts with nearly degenerate d orbitals Fe's Mössbauer splittings were mostly 1.6 to 3 times too large."}, "notes": ["The gradients are for atoms at rest. Vzz is the tensor's principal value of largest size. A coupling is the size of eQVzz/h, for the isotope's tabulated quadrupole moment Q (Stone, IAEA, INDC(NDS)-0833, 2021). A site's number counts its element's sites in the structure's order.", "The gradients are those of the magnetic state, whose order, uneven filling of the orbitals or slight distortion can give a site a gradient or an asymmetry that the structure's symmetry forbids. Where it makes a site's atoms differ, the largest is given. An NQR line leaves out the hyperfine field of that order, which would split it.", "The remaining notes are on the crystal's structure and ground state.", "Without a U, r²SCAN can turn an insulating sulfide or selenide with moments into a metal, as r²SCAN did GaV₄S₈ in our tests, though most such metals had no gap in HSE06 either.", "r²SCAN can give a metal moments that are too large, or that the real one lacks, and can choose the wrong order."], "caution": "Some of these results are doubtful; see the notes after them.", "structure": {"cell": {"a": 10.428}, "sites": [["Cu", "4a", 0, 0, 0], ["Cr", "16e", 0.6271, 0.6271, 0.6271], ["Rh", "4c", 0.25, 0.25, 0.25], ["Se", "16e", 0.3842, 0.3842, 0.3842], ["Se", "16e", 0.8675, 0.8675, 0.8675]], "relaxed_in": "r²SCAN", "starting_structure": "a calculated one from the Open Quantum Materials Database"}, "values": {"sites": {"Cu": {"Vzz_1e21_V_per_m2": 0.0}, "Cr": {"Vzz_1e21_V_per_m2": -0.65, "asymmetry": 0.0, "Vzz_axis": "along ⟨111⟩", "isotope": "53Cr", "quadrupole_coupling_size_MHz": 2.34, "highest_NQR_line_MHz": 1.17}, "Rh": {"Vzz_1e21_V_per_m2": 0.0}, "Se1": {"Vzz_1e21_V_per_m2": 11.4, "asymmetry": 0.0}, "Se2": {"Vzz_1e21_V_per_m2": 2.89, "asymmetry": 0.0}}}, "ground_state": {"method": "r²SCAN", "program": "dft", "energy_above_hull_meV_per_atom": 62, "magnetic_order": "ferrimagnetic", "kind_of_order_is_decided_in_this_method": null}, "notes_on_the_results": {"notes": ["Among the atoms of Cr, Vzz lies along several different directions.", "By Löwdin's projections, Cr's d orbitals hold 4.78 electrons, and dxy + dx²−y² − (dxz + dyz)/2 − dz² is −0.04, with z along the axis of Vzz. These counts move charge from anions to cations, so they compare only between sites with like neighbours, and to about 0.03 electron. A positive imbalance makes Vzz more positive, but uneven p orbitals, which aren't counted, often outweigh it.", "At Se1 and Se2, a coarser mesh of k-points may change the gradient by up to a quarter, or by 0.04 × 10²¹ V/m² where it is small.", "The remaining notes are on the crystal's structure and ground state.", "The ground state leaves out spin–orbit coupling, which is strong on Rh, and can change or remove the moments, and with them the order and any gap.", "An antiferromagnet with a longer period may be lower."]}, "run_times": {"this_property": ["r²SCAN single point with electric field gradients, 2 runs (14 atoms, spin-polarised): 4.5 min (7×7×7 k-mesh) and 4.5 min (9×9×9 k-mesh) on 4 vCPUs (Intel Xeon).", "r²SCAN single point (14 atoms, 7×7×7 k-mesh, spin-polarised): 3.4 min on 4 vCPUs (Intel Xeon).", "Together these used 50 vCPU-minutes."]}}